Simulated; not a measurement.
{"reaction": "Zn(Me-amd)2 → Zn(Me-amd) + Me-amd", "what": "Loss of Me-amd from bis(N,N'-dimethylacetamidinato)zinc as a radical, in the gas", "ligands": {"Me-amd": "N,N'-dimethylacetamidinato"}, "about": "Each species is calculated as one uncharged molecule in vacuum, in its lowest form found, whatever its form in a real solid, liquid or vapour. Molecules are chosen to fill series, and some have never been made.", "series": ["Loss of Me-amd from M(Me-amd)2 as a radical, in the gas", "Loss of X from Zn(Me-amd)X as a radical, in the gas", "Loss of X from ZnX2 as a radical, in the gas", "Loss of Me-amd from Zn(Me-amd)Z as a radical, in the gas"], "method": {"program": "The DFT code, in Gaussian basis sets, with all electrons and scalar relativity (X2C).", "structures": "Shapes, conformers and spins were searched with the learned potential OrbMol-v2. The lowest few of each spin were then relaxed in PBE0-D3(BJ), which also gave the harmonic vibrations. That used x2c-TZVPPall on C and H, and the energies' basis on other atoms.", "energies": "Single points on those structures, each with a search for lower electronic states, in x2c-TZVPPall (quadruple zeta from K on) with added diffuse functions, and with no counterpoise correction. Open shells are unrestricted, and so is a singlet where that lowers it. Each species has the spin that is lowest in ωB97M-V, which is the main method. ωB97M(2) is a double hybrid.", "CCSD(T)": "On restricted Hartree–Fock orbitals, in x2c-TZVPPall, plus MP2's change on going to x2c-QZVPPall with added diffuse functions. Hf to Hg instead have cc-pwCVTZ-PP and cc-pwCVQZ-PP, with core potentials. The valence is correlated, with any shells just under it, and the rest is frozen. It isn't extrapolated to a complete basis. Where CCSD(T)'s reference wasn't Hartree–Fock's lowest determinant, both runs of MP2 kept that reference, by maximum overlap. ", "thermal_terms": "An ideal gas at 1 bar, of rigid rotors with PBE0-D3(BJ)'s unscaled harmonic vibrations. The entropy of modes under about 100 cm⁻¹ is damped by Grimme's formula. Only one conformer counts, so entropies and free energies of floppy molecules are rough. All the methods share these terms, and the spin–orbit shift.", "charges_and_bond_orders": "Intrinsic charges and spin populations come from the DFT code's own form of intrinsic atomic orbitals, and bond orders are Wiberg–Mayer indices in similar orbitals.", "spin_orbit_coupling": "Only degenerate radicals' first-order lowering is counted, from their PBE0 orbitals, or for a free atom from the DFT code's built-in PBE atom."}, "check_against_measurements": "This reaction counts as unchecked, as the check had too few cases like it. On 36 measured main-group bond enthalpies (nearly all to H, halogens or alkyls, and none of them to Ga or In), ωB97M-V is off by a mean of 10 kJ/mol (3.1%), and passes the marks that were set beforehand.", "check_of_the_search": "Of 139 random reactions that were searched again, with 2.5 times the effort and other random starts, 0 of 263 species and 2 of 32 saddles came out over 4 kJ/mol lower. The largest fall in a barrier was 41 kJ/mol (13%). The reaction enthalpies moved by a mean of 0.1 kJ/mol (0.04%). That leaves out 1 whose repeat hadn't ended.", "doubts": ["Some of these results are doubtful; see the notes after them."], "products_less_reactants": {"enthalpy_at_298_K_kJ_per_mol": {"ωB97M-V": 357.8, "PBE0-D3(BJ)": 344.0, "r²SCAN-D4": 336.8, "ωB97M(2)": 366.5, "CCSD(T)": 378.8}, "agreement": "The 5 values agree on its sign. They span 42 kJ/mol, or 12% of ωB97M-V's.", "its_parts_kJ_per_mol": {"ωB97M-V electronic energy": 369.1, "spin–orbit shift": 0.0, "PBE0-D3(BJ) zero-point energy": -10.2, "heating to 298 K": -1.2}, "PBE0-D3(BJ)_entropy_at_298_K_J_per_mol_K": 203, "ωB97M-V_Gibbs_energy_at_1_bar_kJ_per_mol": {"298 K": 297, "500 K": 253, "700 K": 209}, "D3(BJ)_dispersion's_part_of_PBE0's_value_kJ_per_mol": 12.2}, "the_broken_bond_in_PBE0-D3(BJ)": {"ligand": "Me-amd", "binds": "by 2 of its 2 possible donor atoms", "distances_Å": {"Zn–N": [2.025, 2.028]}, "sum_of_those_bonds'_orders": 0.49, "ligand's_intrinsic_charge_e": -0.71, "ligand's_Bader_charge_e": -0.61, "electronic_energy_to_part_the_unrelaxed_fragments_kJ_per_mol": 380, "their_relaxation_afterwards_kJ_per_mol": {"the rest": -1, "the ligand": -25}}, "ceilings_on_the_rate": {"method": "A rough ceiling, as no path was searched: the equilibrium constant, times the rate at which the two products would rejoin if every collision of hard spheres 5 Å across did so, and at most kT/h. A barrier to rejoining, a change of spin or the need to line up makes the real rate lower, perhaps by powers of ten. It's the forward rate alone, in the high-pressure limit, so a small molecule at a reactor's pressure can be far slower, and a surface far faster. The rates aren't checked against measurements, and an error of 10 kJ/mol changes one 8-fold at 300 °C. The methods share their entropies, whose error can be tenfold too, and isn't in the spread.", "200 °C": {"log10_of_the_rate_per_s": {"ωB97M-V": -18.9, "PBE0-D3(BJ)": -17.4, "r²SCAN-D4": -16.6, "ωB97M(2)": -19.8, "CCSD(T)": -21.2}, "spread_across_methods_in_powers_of_ten": 4.6, "in_ωB97M-V": {"set_by": "the products' parting", "ΔH_kJ_per_mol": 356, "log10_of_the_prefactor_of_exp(−ΔH/RT)_per_s": 20.4}}, "300 °C": {"log10_of_the_rate_per_s": {"ωB97M-V": -11.9, "PBE0-D3(BJ)": -10.7, "r²SCAN-D4": -10.0, "ωB97M(2)": -12.7, "CCSD(T)": -13.9}, "spread_across_methods_in_powers_of_ten": 3.8, "in_ωB97M-V": {"set_by": "the products' parting", "ΔH_kJ_per_mol": 355, "log10_of_the_prefactor_of_exp(−ΔH/RT)_per_s": 20.4}}, "400 °C": {"log10_of_the_rate_per_s": {"ωB97M-V": -7.1, "PBE0-D3(BJ)": -6.0, "r²SCAN-D4": -5.4, "ωB97M(2)": -7.7, "CCSD(T)": -8.7}, "spread_across_methods_in_powers_of_ten": 3.3, "in_ωB97M-V": {"set_by": "the products' parting", "ΔH_kJ_per_mol": 354, "log10_of_the_prefactor_of_exp(−ΔH/RT)_per_s": 20.4}}}, "species": [{"species": "Zn(Me-amd)2", "name": "bis(N,N'-dimethylacetamidinato)zinc", "formula": "C8H18N4Zn", "spin": "singlet", "starts_relaxed": {"by the learned potential": 32, "by DFT, until clearly higher": 1}, "in_PBE0-D3(BJ)": {"bonds_to_the_centre": [{"ligand": "Me-amd", "count": 2, "binds": "by 2 of its 2 possible donor atoms", "distances_Å": {"Zn–N": [2.025, 2.028]}, "sum_of_those_bonds'_orders": 0.49, "ligand's_intrinsic_charge_e": -0.71}], "angles_degrees": {"N–Zn–N": [66, 134, 135]}, "centre's_charge_e": {"intrinsic": 1.41, "Bader": 1.22}, "dipole_moment_D": 0.01, "highest_filled_level_eV": -5.41, "orbital_gap_eV": 5.17, "zero_point_energy_kJ_per_mol": 686.1, "entropy_at_298_K_J_per_mol_K": 570, "strongest_harmonic_infrared_bands_[cm⁻¹,km/mol]": [[1276, 144], [1434, 288], [1562, 118], [1603, 1030], [2980, 467]], "atoms_Å": "Zn 0.000 0.000 0.000; C -1.609 2.250 1.828; N -0.543 1.430 1.331; C 0.689 1.471 1.806; C 1.141 2.363 2.917; N 1.508 0.630 1.196; C 2.890 0.511 1.557; H -1.417 3.325 1.711; H -2.516 2.027 1.267; H -1.835 2.067 2.887; H 1.938 3.023 2.566; H 0.330 2.973 3.309; H 1.558 1.766 3.730; H 3.447 1.450 1.436; H 3.365 -0.228 0.912; H 3.036 0.176 2.593; C -1.223 -3.083 -0.057; N -0.751 -1.811 -0.521; C -0.703 -1.475 -1.798; C -1.126 -2.360 -2.925; N -0.235 -0.253 -1.994; C -0.096 0.313 -3.303; H -0.626 -3.926 -0.430; H -2.271 -3.276 -0.322; H -1.161 -3.106 1.031; H -1.483 -3.326 -2.577; H -1.919 -1.880 -3.502; H -0.289 -2.521 -3.608; H 0.302 1.323 -3.215; H -1.051 0.387 -3.842; H 0.596 -0.251 -3.943"}}, {"species": "Zn(Me-amd)", "name": "(N,N'-dimethylacetamidinato)zinc", "formula": "C4H9N2Zn", "spin": "doublet", "⟨S²⟩_in_ωB97M-V": 0.752, "starts_relaxed": {"by the learned potential": 24, "by DFT, until clearly higher": 1}, "in_PBE0-D3(BJ)": {"bonds_to_the_centre": [{"ligand": "Me-amd", "count": 1, "binds": "by 2 of its 2 possible donor atoms", "distances_Å": {"Zn–N": [2.052, 2.057]}, "sum_of_those_bonds'_orders": 0.51, "ligand's_intrinsic_charge_e": -0.76}], "angles_degrees": {"N–Zn–N": [65]}, "centre's_charge_e": {"intrinsic": 0.76, "Bader": 0.57}, "centre's_intrinsic_spin_population": 0.75, "dipole_moment_D": 2.49, "highest_filled_level_eV": -4.83, "orbital_gap_eV": 2.96, "zero_point_energy_kJ_per_mol": 341.8, "entropy_at_298_K_J_per_mol_K": 411, "strongest_harmonic_infrared_bands_[cm⁻¹,km/mol]": [[1261, 53], [1433, 142], [1551, 53], [1584, 398], [2986, 228]], "atoms_Å": "Zn 0.000 0.000 0.000; C -0.471 2.949 1.500; N 0.165 1.911 0.743; C 1.365 2.024 0.204; C 2.221 3.247 0.308; N 1.762 0.948 -0.455; C 3.032 0.866 -1.113; H -0.638 3.864 0.918; H 0.087 3.224 2.404; H -1.450 2.596 1.825; H 2.431 3.639 -0.689; H 1.751 4.027 0.901; H 3.182 2.990 0.758; H 3.123 -0.110 -1.590; H 3.879 0.969 -0.422; H 3.155 1.623 -1.900"}}, {"species": "Me-amd", "name": "the neutral radical of the N,N'-dimethylacetamidinato ligand", "formula": "C4H9N2", "smiles": "C[N]C(C)=NC", "spin": "doublet", "⟨S²⟩_in_ωB97M-V": 0.786}], "notes_on_the_results": {"doubts": ["The DFT code warned of Me-amd in CCSD(T) (reference not lowest), so that method's value is less sure."]}, "run_times": ["search over shapes, conformers and spins, with the learned potential OrbMol-v2, 3 runs (15 to 31 atoms): 49 to 290 s each on 4 vCPUs (AMD EPYC).", "PBE0-D3(BJ) relaxations and vibrations, in the DFT code (31 atoms): 352 s on 16 vCPUs (AMD EPYC).", "single points in four functionals, with PBE0's charges and bond orders, in the DFT code (31 atoms): 222 s on 16 vCPUs (AMD EPYC).", "PBE0-D3(BJ) relaxations and vibrations, in the DFT code (16 atoms): 191 s on 8 vCPUs (AMD EPYC).", "single points in four functionals, with PBE0's charges and bond orders, in the DFT code (16 atoms): 62 s on 8 vCPUs (AMD EPYC).", "PBE0-D3(BJ) relaxations and vibrations, in the DFT code (15 atoms): 69 s on 4 vCPUs (AMD EPYC).", "single points in four functionals, with PBE0's charges and bond orders, in the DFT code (15 atoms): 68 s on 4 vCPUs (AMD EPYC).", "CCSD(T) in a triple-zeta basis, and MP2 in a quadruple-zeta one, in the DFT code (31 atoms): 66 s on one H200.", "CCSD(T) in a triple-zeta basis, and MP2 in a quadruple-zeta one, in the DFT code, in which at least one calculation stopped for want of memory (16 atoms): 120 s on 16 vCPUs (AMD EPYC).", "CCSD(T) in a triple-zeta basis, and MP2 in a quadruple-zeta one, in the DFT code (16 atoms): 820 s on 32 vCPUs (AMD EPYC).", "CCSD(T) in a triple-zeta basis, and MP2 in a quadruple-zeta one, in the DFT code, 2 runs (15 atoms): 464 to 522 s each on 16 vCPUs (AMD EPYC).", "PBE0-D3(BJ) single points of the two unrelaxed fragments, in the DFT code (16 atoms): 7 s on 8 vCPUs (AMD EPYC)."]}